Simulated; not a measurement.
{"formula": "CrSn4Se8", "space_group": "R-3m", "property": "Bader charges", "method": {"name": "r²SCAN+rVV10, with Bader's analysis of the density", "program": "our DFT code", "known_error": "In our tests on over 100 crystals, our DFT code's and VASP's mean charges of an element differed by 0.01 e in the median, and by about 0.3 e at most, in perchlorates, where our DFT code's match a calculation with all the electrons."}, "notes": ["Sites are numbered by element in the order of the structure's list, and are given only where an element's atoms differ by 0.05 e or more.", "A Bader charge is not an oxidation state: in a salt it's usually smaller, and in an alloy it also counts how the atoms share the space.", "Our own script averages the atoms' charges, and gives any maximum of the density on a bond between two like atoms of a non-metal or metalloid to those atoms.", "Electrons between the atoms, as in an electride, count as an atom's unless the density has a maximum there.", "The values leave out spin–orbit coupling.", "The remaining notes are on the crystal's structure and ground state.", "Without a U, r²SCAN+rVV10 can turn an insulating sulfide or selenide with moments into a metal, as r²SCAN did GaV₄S₈ in our tests, though most such metals had no gap in HSE06 either.", "r²SCAN+rVV10 can give a metal moments that are too large, or that the real one lacks, and can choose the wrong order."], "values": {"mean_charges_e": {"Cr": 1.19, "Sn": 1.22, "Se": -0.76}, "charges_of_unlike_sites_e": {"Sn1": 1.05, "Sn2": 1.28, "Se1": -0.68, "Se2": -0.79}, "mean_basin_volumes_Å3": {"Cr": 11.3, "Sn": 18.4, "Se": 30.2}}, "structure": {"cell": {"a": 7.797, "c": 18.627}, "sites": [["Cr", "3a", 0, 0, 0], ["Sn", "3b", 0, 0, 0.5], ["Sn", "9d", 0.5, 0, 0.5], ["Se", "6c", 0, 0, 0.2514], ["Se", "18h", 0.1583, 0.8417, 0.0777]], "relaxed_in": "r²SCAN+rVV10", "starting_structure": "a calculated one from the Alexandria database"}, "ground_state": {"method": "r²SCAN+rVV10", "program": "our DFT code", "energy_above_hull_meV_per_atom": 45, "magnetic_order": "antiferromagnetic"}, "run_times": {"this_property": ["Our DFT code, r²SCAN+rVV10 single point with Bader charges (26 atoms, 150 k-points, spin-polarised): 4.1 min on 16 vCPUs (Intel Xeon)."]}}